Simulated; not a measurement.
{"formula": "Ba2BiFeS5", "space_group": "Pnma", "property": "a calculation that gave no result", "of": "relaxed structure and ground state", "method": {"name": "vdW-DF-cx", "program": "VASP 6.6.1", "in_general": "The crystal is relaxed with density functional theory in VASP, a plane-wave PAW code, using vdW-DF-cx, a nonlocal van der Waals functional, with spin. DFT starts from a learned potential's guess (PET-MAD or PET-OMat) where that lies near the starting structure, and from the starting structure too where the guess goes far. A few collinear magnetic orders are tried wherever a moment survives, and the relaxation keeps the starting symmetry unless such an order lowers it. All this is at 0 K, for perfectly ordered crystals, without zero-point energy, spin–orbit coupling or a Hubbard U. VASP gives the energies, forces and stresses, and our own optimiser moves the atoms and the cell, with the stress corrected for the finite cutoff."}, "notes": ["Its times may leave out other runs that it had begun."], "structure": {"relaxed_in": null, "starting_structure": "a measured one from the Crystallography Open Database", "before_relaxation": {"space_group": "Pnma", "cell": {"a": 12.121, "b": 8.913, "c": 8.837}, "sites": [["Ba", "8d", 0.1774, 0.0089, 0.1166], ["Bi", "4c", 0.4827, 0.25, 0.9673], ["Fe", "4c", 0.4052, 0.25, 0.3279], ["S", "4c", 0.0054, 0.25, 0.963], ["S", "4c", 0.2249, 0.25, 0.3835], ["S", "4c", 0.2854, 0.25, 0.8737], ["S", "8d", 0.0552, 0.5457, 0.6815]]}}, "notes_on_the_results": {"notes": ["It was stopped before it finished."]}, "run_times": {"this_calculation": ["The learned potential PET-OMat, first guess at the structure, which DFT may not use (36 atoms): 11 s on 4 vCPUs (AMD EPYC).", "VASP, vdW-DF-cx single point, 17 runs: from 4.3 min (36 atoms, 18 k-points, light settings) to 73 min (72 atoms, 12 k-points, spin-polarised) on 32 vCPUs, summing to 5.5 h.", "The learned potential PET-OMat, finite-difference Hessian to precondition DFT's relaxation, 2 runs: 13 s (36 atoms) and 23 s (72 atoms) on 4 vCPUs (AMD EPYC).", "VASP, vdW-DF-cx relaxation, 2 runs (spin-polarised): 58 min (36 atoms, 18 k-points, 6 steps) and 2.3 h (72 atoms, 9 k-points, 5 steps) on 32 vCPUs (AMD EPYC).", "VASP, vdW-DF-cx single point with band energies, unfinished (72 atoms, 12 k-points, spin-polarised): 10 h on 32 vCPUs (AMD EPYC).", "Together these used 599 vCPU-hours."]}}